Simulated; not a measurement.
{"formula": "AlNbCl8", "space_group": "Cmcm", "property": "Bader charges", "method": {"name": "r²SCAN+rVV10, with Bader's analysis of the density", "program": "our DFT code", "known_error": "In our tests on over 100 crystals, our DFT code's and VASP's mean charges of an element differed by 0.01 e in the median, and by about 0.3 e at most, in perchlorates, where our DFT code's match a calculation with all the electrons."}, "notes": ["Sites are numbered by element in the order of the structure's list, and are given only where an element's atoms differ by 0.05 e or more.", "A Bader charge is not an oxidation state: in a salt it's usually smaller, and in an alloy it also counts how the atoms share the space.", "Our own script averages the atoms' charges, and gives any maximum of the density on a bond between two like atoms of a non-metal or metalloid to those atoms.", "The remaining notes are on the crystal's structure and ground state.", "In a crystal of molecules, the gap in r²SCAN+rVV10 was typically 35 to 45% narrower than by G₀W₀ in our tests."], "structure": {"cell": {"a": 7.674, "b": 17.069, "c": 8.124}, "sites": [["Al", "4c", 0, 0.1853, 0.25], ["Nb", "4c", 0, 0.3922, 0.25], ["Cl", "8f", 0, 0.119, 0.0326], ["Cl", "8f", 0, 0.3699, 0.5303], ["Cl", "8g", 0.216, 0.2708, 0.25], ["Cl", "8g", 0.2266, 0.4748, 0.25]], "relaxed_in": "r²SCAN+rVV10", "starting_structure": "a calculated one from the Materials Project"}, "values": {"mean_charges_e": {"Al": 2.46, "Nb": 2.4, "Cl": -0.61}, "charges_of_unlike_sites_e": {"Cl1": -0.8, "Cl2": -0.49, "Cl3": -0.74, "Cl4": -0.4}, "mean_basin_volumes_Å3": {"Al": 4.6, "Nb": 11.1, "Cl": 31.3}}, "ground_state": {"method": "r²SCAN+rVV10", "program": "our DFT code", "energy_above_hull_meV_per_atom": 20, "magnetic_order": "none"}, "run_times": {"this_property": ["Our DFT code, r²SCAN+rVV10 single point with Bader charges (20 atoms, 90 k-points): 28 s on 16 vCPUs (Intel Xeon)."]}}